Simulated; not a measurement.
{"formula": "YVO4", "space_group": "I4_1/amd", "property": "the optical frequencies, with the atoms that move in each", "method": {"name": "lattice dynamics at Γ, starting from the crystal as relaxed in r²SCAN+rVV10", "program": "our DFT code", "run_in": "r²SCAN+rVV10", "as_run": ["Our DFT code calculated the vibrations at Γ from displacements in r²SCAN+rVV10, for the relaxed crystal."], "in_general": "The harmonic frequencies at the zone centre of the primitive cell are calculated in the ground state's own method and magnetic order, for a metal or an insulator. They leave out the longitudinal shift, anharmonicity and the rest of the zone, so they can't show that a crystal is stable. Against 15 or more crystals' measurements, r²SCAN's and HSE06's highest frequency was typically 2 or 3% off, more if soft. Our DFT code gives the force constants, or VASP the forces on displaced atoms, from which our own scripts take them. The scripts impose the crystal's symmetry and the acoustic sum rule, and find the modes."}, "notes": ["Our DFT code calculated the vibrations at Γ from displacements in r²SCAN+rVV10, for the relaxed crystal."], "structure": {"origin_choice": 2, "cell": {"a": 7.104, "c": 6.275}, "sites": [["Y", "4a", 0, 0.75, 0.125], ["V", "4b", 0, 0.25, 0.375], ["O", "16h", 0, 0.0655, 0.2013]], "relaxed_in": "r²SCAN+rVV10", "starting_structure": "a measured one from the Crystallography Open Database"}, "values": {"lowest_optical_vibration_at_Γ_in_cm⁻¹": 82, "highest_vibration_at_Γ_without_the_longitudinal_shift_in_cm⁻¹": 920}, "notes_on_the_results": {"notes": ["Optical vibrations at Γ in cm⁻¹, each with the element that has the largest share of its kinetic energy: 82 (100% O), 138 (×2, 39% Y), 160 (85% Y), 164 (×2, 69% O), 177 (100% O), 200 (×2, 42% O), 236 (52% Y), 263 (100% O), 266 (×2, 43% O), 266 (×2, 81% O), 269 (48% O), 312 (×2, 77% O), 347 (100% O), 384 (100% O), 390 (×2, 87% O), 456 (65% O), 457 (100% O), 492 (79% O), 800 (×2, 68% O), 828 (62% O), 836 (68% O), 855 (×2, 71% O), 904 (100% O), 920 (100% O). In a polar crystal these are the transverse frequencies.", "Each element's frequency in cm⁻¹, if one of its atoms moved in every primitive cell, all in step, with the other atoms held, as a root mean square over sites and directions: Y 189, V 518 and O 504. The root mean square of all the frequencies at Γ, with the three acoustic ones as zero, is 469 cm⁻¹."]}, "run_times": {"this_calculation": ["Our DFT code, r²SCAN+rVV10 finite-difference Γ-point phonons with their ground state (12 atoms, 4×4×4 k-mesh): 2.0 min on 16 vCPUs (AMD EPYC)."]}}